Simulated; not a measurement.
{"formula": "Ca2ZnSbAs", "space_group": "P2_1/m", "property": "electronic permittivity and Born charges", "method": {"name": "HSE06 perturbation theory, with the ions held, on the structure from r²SCAN+rVV10", "program": "dft", "known_error": "In our tests of HSE06 on 19 crystals without moments, the electronic permittivity was typically 2% from the measured one, and at worst 35% too low."}, "notes": ["The structure's stability wasn't tested in HSE06.", "The values leave out spin–orbit coupling.", "The remaining notes are on the crystal's structure and ground state.", "Without spin–orbit coupling, a narrow gap in r²SCAN+rVV10 of a compound of Sb, Te, Hg or Tl can be too wide as well as too narrow."], "caution": "Some of these results are doubtful; see the notes after them.", "structure": {"cell": {"a": 7.446, "b": 4.3, "c": 8.848, "beta": 106.04}, "sites": [["Ca", "2e", 0.1772, 0.25, 0.3967], ["Ca", "2e", 0.2219, 0.25, 0.9696], ["Zn", "2e", 0.504, 0.25, 0.7301], ["Sb", "2e", 0.706, 0.25, 0.3043], ["As", "2e", 0.8295, 0.25, 0.8222]], "relaxed_in": "r²SCAN+rVV10", "starting_structure": "a calculated one from the Alexandria database"}, "values": {"electronic_permittivity": null, "refractive_index": null, "principal_refractive_indices": null, "birefringence": null, "reflectance_below_the_gap": null, "electronic_polarisability_Å3_per_formula_unit": null, "electronic_permittivity_tensor": null, "born_charges_e": null}, "ground_state": {"method": "r²SCAN+rVV10", "program": "dft", "energy_above_hull_meV_per_atom": 68, "magnetic_order": "none"}, "notes_on_the_results": {"notes": ["Those differ slightly, which adds to the error of any difference between the runs, and can by itself fail a check.", "The numbers that follow are only as calculated, and are too unsure to count as results. The response to a field didn't converge with the k-points of our usual mesh, and no finer one was run.", "Electronic permittivity ε∞, with the ions held: 9.87 along b, and from 7.55 to 9.15 in the plane of a and c, with a mean of 8.86. Well below the gap and above the vibrations, the mean gives a refractive index of 2.976, and the birefringence is 0.393.", "Born charges in e, as means over directions: Ca1 +2.28, Ca2 +2.41, Zn +1.36 (principal values −0.12, +1.95 and +2.25), Sb −2.97 (principal values −3.94, −2.80 and −2.16), As −3.08 (principal values −3.77, −2.83 and −2.63).", "Where the gap without exact exchange is narrow or closed, as it is here, HSE06's electronic permittivity can be far off."]}, "run_times": {"this_property": ["HSE06 single point (10 atoms, 32 k-points): 35 s on 16 vCPUs (Intel Xeon).", "HSE06 DFPT permittivity and Born charges with their ground state (10 atoms, 32 k-points): 15 min on 32 vCPUs (Intel Xeon).", "r²SCAN DFPT permittivity and Born charges with their ground state (10 atoms, 32 k-points): 36 s on 16 vCPUs (AMD EPYC).", "r²SCAN DFPT permittivity and Born charges with their ground state (10 atoms, 96 k-points, 546-point k-mesh for the density and further k-points of its own for the field's response): 3.6 min on 16 vCPUs (AMD EPYC).", "Together these used 9.5 vCPU-hours."]}}